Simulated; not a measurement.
{"formula": "CsLiSbCl6", "space_group": "P312", "property": "refractive index and optical absorption", "method": {"name": "r²SCAN+rVV10 by independent particles, moved to HSE06's gap, without excitons, local fields, phonons or spin–orbit coupling", "program": "dft", "known_error": "We have no test on magnets, and in our tests on 54 other crystals with direct gaps over 1.2 eV, it missed the refractive index measured below the gap by 3% on average."}, "notes": ["The onsets share the error of HSE06's gap. We have no test on such magnets, and in our tests on 44 magnetic insulators of 3d metals HSE06 missed the measured gap by 0.7 eV on average.", "The remaining notes are on the crystal's structure and ground state.", "r²SCAN+rVV10 can choose the wrong magnetic order, or give one to a crystal that really has none."], "caution": "Some of these results are doubtful; see the notes after them.", "structure": {"cell": {"a": 6.533, "c": 7.801}, "sites": [["Cs", "1a", 0, 0, 0], ["Li", "1d", "1/3", "2/3", 0.5], ["Sb", "1f", "2/3", "1/3", 0.5], ["Cl", "6l", 0.3674, 0.0029, 0.6861]], "relaxed_in": "r²SCAN+rVV10", "starting_structure": "a calculated one from the Alexandria database"}, "values": {"refractive_index_at_long_wavelengths": 1.82, "electronic_permittivity": 3.3, "refractive_index_at_589_nm": 1.87, "refractive_index_at_589_nm_by_polarisation": {"across c": 1.89, "along c": 1.83}, "birefringence_at_long_wavelengths": 0.02, "birefringence_at_589_nm": 0.061, "abbe_number": null, "onset_of_direct_absorption_at_1_per_μm_eV": 1.01, "onset_above_band_gap_eV": 0.09, "onset_of_direct_absorption_at_10_per_μm_eV": 3.16, "direct_absorption_at_589_nm_per_μm": 0, "efficiency_of_an_ideal_solar_cell_0.5_μm_thick_by_direct_absorption_percent": 3.8}, "ground_state": {"method": "r²SCAN+rVV10", "program": "dft", "energy_above_hull_meV_per_atom": 94, "magnetic_order": "antiferromagnetic", "kind_of_order_is_decided_in_this_method": false}, "notes_on_the_results": {"notes": ["Every transition is moved up by 0.54 eV, which makes the least direct gap 1.01 eV, as in HSE06. The band gap in HSE06 is 0.91 eV, and without phonons nothing is absorbed between the two.", "The transition across r²SCAN+rVV10's least direct gap is weak: its Kane energy 2|p|²/m is 0.04 eV, as a mean over polarisations (0.00 across c and 0.13 along c). No transition at that point up to 3.0 eV higher has a mean Kane energy of 1 eV.", "Up to 8 eV, the mean ε₂, smoothed by 0.1 eV, has peaks of 0.89 at 3.2 eV, 3.9 at 4.8 eV, 4.0 at 5.7 eV and 6.0 at 7.6 eV.", "The mean index rises by 0.1266 from 656 to 486 nm, for an Abbe number of 6.9, which doesn't count, since the crystal absorbs at or near those wavelengths.", "Sunlight (AM1.5G) offers 52.1 mA/cm² above the band gap of 0.91 eV, of which a film 500 nm thick on a mirror, with no reflection at its front, absorbs 7.1 by direct transitions. With only the radiative loss of a perfect absorber with that gap, a film's efficiency would be 3.8%. That is as uncertain as the absorption near the edge.", "The shift exceeds the gap that it corrects, so the strength of the absorption near the edge is uncertain. Where that absorption is strong, the index is uncertain too, even at long wavelengths. In a magnet one shift for all transitions is crude, and those within an ion's own shell, which colour many such crystals, are missing. If p, d or f levels of Sb form a band edge, spin–orbit coupling mixes them, which can brighten a weak or forbidden transition, though not one that parity forbids.", "The remaining notes are on the crystal's structure and ground state.", "The magnetic order is undecided, since the lowest states are too close to rank with confidence.", "The gap depends on the order: in r²SCAN+rVV10 and on the same k-points, another state, with a net moment of 1.0 μB per formula unit, has a gap that is 0.12 eV narrower.", "In r²SCAN+rVV10, a gap as narrow as this crystal's is often half the real one, or less.", "By the formula's charges, its Sb has a partly filled s shell, so in the real crystal those ions may split into two valences, and have no moments. In our tests the lowest forms of BaBiO₃, SrBiO₃ and BiO₂ had two Bi sites and no moments."]}, "run_times": {"this_property": ["HSE06 single point with band energies (18 atoms, 12 k-points, bands at 3 k-points, spin-polarised): 1.7 min on 16 vCPUs (Intel Xeon).", "r²SCAN+rVV10 single point with independent-particle optics (18 atoms, 75 k-points, 169 bands, k·p interpolation between the k-points, spin-polarised): 41 s on 16 vCPUs (Intel Xeon).", "r²SCAN+rVV10 single point with independent-particle optics (18 atoms, 75 k-points, 1 k-point for the optics, 24 empty bands, spin-polarised): 78 s on 16 vCPUs (Intel Xeon).", "Together these used 59 vCPU-minutes."]}}